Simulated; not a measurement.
{"property": "binding of a point defect to a dislocation", "host": "SiC", "host_structure": "4H", "dislocation": "basal 30° Shockley partial", "burgers_vector": "1/3⟨1-100⟩, 1.78 Å long", "line": "⟨11-20⟩", "glide_plane": "(0001)", "core": "Si core", "form": "glide set, with its core atoms paired along the line", "defect": "V in place of Si", "series": ["Substitutes for Si, and its vacancy, at the basal 30° Shockley partial (Si core) in 4H-SiC, by defect", "V in place of Si at the dislocations of 4H-SiC, by dislocation"], "definition": "The defect's energy in the perfect crystal less that at its best place found at the core, each over the same cell without it, so that a positive value means attraction. The defect is defined by the atoms added and removed, and may take any shape. The main value has the Fermi level at the middle of each method's own gap, and on each side the charge that HSE06 makes stable there, among those found. The cores' own bands keep their filling.", "cell": "A periodic cell of 896 atoms, 12.3 Å long along the line, has two straight dislocations of opposite sign, joined by a ribbon of single Shockley stacking fault. Each lies 17 Å from the nearest other, and the cell was strained to cancel its mean stress, except along the line. The two cores are chemically unlike. One dislocation takes the defect.", "method": "Plane-wave PAW DFT in our DFT code, at 0 K, with no vibrations or spin–orbit coupling. Every run has a cutoff of 330 eV (the middle of its fade, and below the program's default for many elements) and Gaussian smearing of 0.01 eV. r²SCAN relaxed the structures, at its own lattice. The values in HSE06 and a dielectric-dependent r²SCAN hybrid (15.1% exact exchange, which is 1/ε∞ in r²SCAN) are single points on those. Each supercell's energy follows our DFT code's search for lower electronic states, magnetic ones included. The reference is a perfect supercell of 896 atoms with the same length along the line. Forces are under 0.02 eV/Å, at the k-point (¼, ¼, ¼). Charged cells have Kumagai and Oba's correction, with r²SCAN's static permittivity (a mean of 10.0), and the two cells are aligned by the potential at the atoms farthest from the cores. A charge counts only where our own test finds its carriers bound to the defect, and not spread through the cell or along a core. A carrier that only a hybrid's own relaxation would trap is missed.", "search": "At the core the learned potential PET-OMat made 62 relaxations, from unlike sites and from random leaps. At each charge of the main search another learned potential relaxed 39 starts. DFT relaxed 17 structures: the lowest of those and some sites picked for their strain or bonding, and at other charges its own lowest. The perfect crystal was searched likewise, with 6 in DFT.", "known_errors": "This kind of calculation missed its small check against measurements. In Si, r²SCAN binds neutral O 44% and neutral B 90% more strongly than measured, and neutral Au 53% more weakly, though measurements average over sites. A weaker check of sites, mostly against images of nitride alloys, passed with 9 of 10: in eight cases in GaN, AlN and diamond (four from one experiment) r²SCAN puts the solute on the observed side of the core, as its size alone would, and in GaN it picks the dislocation that gathers more Al, but not the one that gathers more Mg. Binding energies in other hosts, and the charge levels, are unchecked. In 15 repeats, a cell with 1.8 times the atoms changed r²SCAN's binding by 0.025 eV (3%) on average, and by up to 0.08 eV (20%) for a charged dopant in GaAs. In 5, a longer line changed it by 0.016 eV (1%) on average. In 29 random cases, two searches from different seeds, one twice as wide and neither with exchanges of atoms, gave main values within 0.05 eV in 25. For a vacancy and an interstitial in SiC they differed by 0.6 and 0.7 eV (19 and 66%). In 6 cases the energy at some charge differed by over 0.1 eV, so the other charges and the levels are less sure. On 67 bindings in 14 semiconductors, r²SCAN in VASP differed by 0.024 eV (2%) on average, and at most by 0.18 eV (43%), for Cu in InP. That leaves out five in which VASP ended in another spin state, and those in which it gave no value. In 58 tests of r²SCAN, PBEsol and RPBE on small cells, these settings gave forces within 0.5% of those at 600 eV with the default cores.", "charge": {"at_the_core": 0, "in_the_perfect_crystal": 0}, "binding_energy_eV": {"r²SCAN": 0.66, "HSE06": 0.65, "dielectric-dependent r²SCAN hybrid": 0.67}, "agreement": "All find attraction. They span 0.02 eV, or 3% of their mean size.", "by_charge": {"+2": {"r²SCAN at the core": "4 C at 1.92–2.00 Å, 1.0 μB, but not stable while the clean core is neutral, so the core itself may hold these carriers", "r²SCAN in the perfect crystal": "not calculated"}, "+1": {"r²SCAN at the core": "4 C at 1.91–1.99 Å, 0.0 μB", "r²SCAN in the perfect crystal": "4 C at 1.92–1.93 Å, 0.0 μB", "binding_eV": {"r²SCAN": 0.48, "HSE06": 0.43}}, "0": {"r²SCAN at the core": "4 C at 1.99–2.03 Å, 1.0 μB", "r²SCAN in the perfect crystal": "4 C at 1.96–1.99 Å, 1.0 μB", "binding_eV": {"r²SCAN": 0.66, "HSE06": 0.65}}, "−1": {"r²SCAN at the core": "4 C at 2.03–2.09 Å, 2.0 μB", "r²SCAN in the perfect crystal": "4 C at 2.02–2.05 Å, 2.0 μB", "binding_eV": {"r²SCAN": 0.71, "HSE06": 0.7}}}, "charge_levels": {"about": "Transitions between the charges that count, in eV above the perfect crystal's valence edge, so with no shallow, hydrogen-like ones. HSE06 has only the charges that r²SCAN makes stable in or near its gap, at the core or in the crystal. The core's are given only within the window in which the clean core stays neutral, as judged by the clean array's bands and by opening a bond to trap two carriers.", "r²SCAN": {"crystal's_gap": 2.61, "in_the_perfect_crystal": {"+1/0": 0.98, "0/−1": 1.76}, "window": [0.44, 2.44], "at_the_core": {"+1/0": 0.8, "0/−1": 1.71}, "binding_eV_with_the_Fermi_level_at_the_window's_ends": [0.48, 0.71]}, "HSE06": {"crystal's_gap": 3.14, "in_the_perfect_crystal": {"+1/0": 1.05, "0/−1": 1.96}, "window": [0.72, 2.96], "at_the_core": {"+1/0": 0.83, "0/−1": 1.9}, "binding_eV_with_the_Fermi_level_at_the_window's_ends": [0.43, 0.7]}}, "by_place": {"about": "r²SCAN's binding at each unlike place that it relaxed, with the charge 0 there and in the perfect crystal. The crystal has hexagonal and cubic sites, and the reference is the lower, so a place of the other sort includes their difference.", "columns": ["x from the core's middle (Å)", "y", "the clean site's volume (% over the crystal's)", "nearest atoms", "binding (eV)"], "rows": [[1.4, -2.3, 4.3, "4 C at 1.99–2.03 Å", 0.66], [1.5, -2.3, 3.8, "4 C at 1.98–2.05 Å", 0.64], [2.5, 0.2, -3.1, "4 C at 1.96–2.03 Å", 0.58], [-1.3, -2.3, 2.4, "4 C at 1.94–2.07 Å", 0.58], [0.9, 2.8, -4.7, "4 C at 1.93–1.99 Å", 0.24], [0.0, 0.4, 11.6, "3 C at 1.88–1.96 Å", 0.2], [11.6, 7.7, -0.7, "4 C at 1.96–1.99 Å", 0.04, "between the dislocations"]]}, "structures_in_r²SCAN": {"about": "Of the main states. Atoms are given in Å from the guest, with z along the line, and at the core y normal to (0001). The crystal's nearest neighbours are 1.89 Å apart. A Löwdin charge depends on its basis, and suits only a comparison of the two places.", "clean_core": {"period_ang": 6.16, "in_6.16_ang_of_line": {"rings_of_3_4_5_or_7_atoms": {"5": 3}, "atoms_without_their_four_usual_neighbours": {"Si bonded to 3 C and 1 Si": 2}}, "shortest_and_longest_bonds_ang": {"Si–C": [1.83, 1.99], "Si–Si": [2.36, 2.36]}, "least_and_greatest_bond_angle_deg": [91, 124]}, "at_the_core": {"ang_from_the_core's_middle": 2.7, "side": "away from the extra half-plane (stretched)", "clean_site's_Voronoi_volume_percent_over_the_crystal's": 4.3, "clean_site's_neighbours": {"C": 4}, "electron's_potential_energy_at_the_clean_site_over_the_far_atoms'_eV": -0.22, "nearest_atoms": "4 C at 1.99–2.03 Å", "ang_off_its_site": 0.06, "host_atoms_that_moved_over_0.3_bonds": 0, "Lowdin_charge_e": 1.15, "moment_added_to_the_cell_muB": 1.0, "guest's_Hirshfeld_moment_muB": 0.94, "atoms": ["V 0.00 0.00 0.00", "C 1.03 -0.61 1.59", "C 0.98 -0.66 -1.60", "C 0.21 1.96 0.34", "C -1.90 -0.58 -0.41", "Si -2.79 0.05 1.09", "Si 1.13 2.52 -1.21", "Si 0.92 -2.50 1.46", "Si 0.09 0.04 3.07", "Si -1.82 -2.48 -0.28", "Si 0.06 0.02 -3.10", "C -0.02 -3.11 -0.11", "Si 2.77 0.00 -1.46", "Si 0.92 -2.53 -1.63", "Si -1.39 2.74 0.93", "Si 2.81 0.00 1.63", "C -1.76 -0.53 2.71", "C 0.29 1.89 -2.77", "Si 1.18 2.55 1.86"]}, "in_the_perfect_crystal": {"nearest_atoms": "4 C at 1.96–1.99 Å", "ang_off_its_site": 0.06, "host_atoms_that_moved_over_0.3_bonds": 0, "Lowdin_charge_e": 1.13, "moment_added_to_the_cell_muB": 1.0, "guest's_Hirshfeld_moment_muB": 0.92, "relaxation_volume_from_the_cell's_pressure_ang3": 3.9, "atoms": ["V 0.00 0.00 0.00", "C 0.94 -0.58 -1.62", "C 0.92 -0.61 1.63", "C -1.87 -0.61 0.02", "C 0.01 1.99 -0.01", "Si 0.89 -2.47 -1.54", "Si -1.80 -2.48 0.01", "Si 0.90 -2.48 1.57", "C 0.00 -3.08 0.01", "Si -2.68 0.06 -1.53", "Si 2.67 0.06 1.55", "Si 0.00 0.06 -3.09", "Si 2.69 0.06 -1.54", "Si -0.01 0.06 3.11", "Si -2.69 0.06 1.56", "Si -0.89 2.57 1.54", "Si -0.90 2.58 -1.54", "Si 1.78 2.58 0.01"]}}, "run_times": ["r²SCAN relaxation of the host alone in the dipole's cell, with a search for lower electronic states, in our DFT code (896 atoms): 552 s on 32 vCPUs (AMD EPYC).", "a search of a defect's sites and shapes, with the learned potential PET-OMat, 2 runs (896 atoms): 181 to 385 s each on 16 vCPUs (AMD EPYC, Intel Xeon).", "r²SCAN relaxation of the defect in the dipole's cell, with a search for lower electronic states, in our DFT code, 17 runs (896 atoms): 1,332 to 3,167 s each on 32 vCPUs (AMD EPYC, Intel Xeon).", "relaxations with a learned potential, and not DFT, 7 runs (896 atoms): 6 to 13 s each on one shared H100.", "HSE06 single point of the defect in the dipole's cell, with a search for lower electronic states, in our DFT code, 3 runs (896 atoms): 71 to 138 s each on one H200.", "HSE06 single point of the host alone in the dipole's cell, with a search for lower electronic states, in our DFT code (896 atoms): 57 s on one H200.", "HSE06 single point of the defect in the dipole's cell, with a search for lower electronic states, in our DFT code (896 atoms): 82 s on one H100.", "r²SCAN relaxation of carriers that the clean core traps, in the dipole's cell, with a search for lower electronic states, in our DFT code, 2 runs (896 atoms): 548 to 551 s each on 32 vCPUs (AMD EPYC).", "HSE06 single point of carriers that the clean core traps, in the dipole's cell, with a search for lower electronic states, in our DFT code (896 atoms): 56 s on one H200.", "dielectric-dependent r²SCAN hybrid single point of the defect in the dipole's cell, with a search for lower electronic states, in our DFT code (896 atoms): 180 s on one H200.", "dielectric-dependent r²SCAN hybrid single point of the host alone in the dipole's cell, with a search for lower electronic states, in our DFT code (896 atoms): 78 s on one H200.", "r²SCAN relaxation of the host alone in the perfect supercell, with a search for lower electronic states, in our DFT code (896 atoms): 455 s on 32 vCPUs (AMD EPYC).", "r²SCAN relaxation of the defect in the perfect supercell, with a search for lower electronic states, in our DFT code, 6 runs (896 atoms): 897 to 2,443 s each on 32 vCPUs (AMD EPYC, Intel Xeon).", "HSE06 single point of the defect in the perfect supercell, with a search for lower electronic states, in our DFT code, 2 runs (896 atoms): 77 to 284 s each on one H200.", "HSE06 single point of the host alone in the perfect supercell, with a search for lower electronic states, in our DFT code (896 atoms): 61 s on one H200.", "HSE06 single point of the defect in the perfect supercell, with a search for lower electronic states, in our DFT code (896 atoms): 83 s on one H100.", "dielectric-dependent r²SCAN hybrid single point of the defect in the perfect supercell, with a search for lower electronic states, in our DFT code (896 atoms): 246 s on one H200.", "dielectric-dependent r²SCAN hybrid single point of the host alone in the perfect supercell, with a search for lower electronic states, in our DFT code (896 atoms): 88 s on one H100."]}